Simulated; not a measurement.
{"formula": "Y5Ni2Bi", "space_group": "I4/mcm", "property": "surface energy and work function", "of": {"face": "(1 1 0)", "terminations": ["Y2Bi2, with 2 Y at 1.03 Å beneath it as cut", "2 Y, with Ni at 0.26 Å beneath it as cut"]}, "method": {"name": "r²SCAN on a slab", "program": "dft", "known_error": "In our r²SCAN tests, work functions were 0.2 eV too low on average and up to 0.7 (37 faces of 16 crystals), and five elements' mean surface energies within 21% of measurement; compounds' are untested."}, "notes": ["The slab has no spin, so any moment that Ni would take up at the face is left out.", "The surface stress is rough: in our test on one face of a metal, it went from 0.8 to 1.9 N/m with the mesh and the thickness.", "The slab's two sides differ, so its energy and stress are their means, and any pair of numbers is in the order of the terminations.", "The slab is bare and stoichiometric. A learned potential (PET-OMat) chose its cut and starting positions, from which r²SCAN relaxed it, with its middle held. A reconstruction may have been missed, and no other thickness was tried.", "The values leave out spin–orbit coupling."], "values": {"mean_surface_energy_J_per_m2": 1.08, "work_function_eV": [3.2, 3.01], "mean_tensile_surface_stress_averaged_over_directions_N_per_m": 1.7, "outer_atoms_move_out_from_slab_middle_A": [{"Bi": 0.04, "Y": 0.11}, {"Y": -0.15}]}, "structure": {"cell": {"a": 7.719, "c": 13.444}, "sites": [["Y", "4c", 0, 0, 0], ["Y", "16l", 0.1554, 0.6554, 0.1343], ["Ni", "8h", 0.3681, 0.8681, 0], ["Bi", "4a", 0, 0, 0.25]], "relaxed_in": "r²SCAN", "starting_structure": "a calculated one from the Materials Project", "slab": {"atoms": 32, "thickness_A": 10.9, "surface_cell": {"a": 8.66, "b": 8.66, "gamma": 101.8}}}, "ground_state": {"method": "r²SCAN", "program": "dft", "energy_above_hull_meV_per_atom": 24, "magnetic_order": "none"}, "notes_on_the_results": {"notes": ["The cut breaks 10.9 Y–Bi (3.31 Å), 10.9 Y–Ni (2.94 to 3.02 Å) and 10.9 Y–Y (3.43 Å) bonds per nm², for the two new faces together.", "Another cut of this face gives 1.09 J/m², as the mean of its two sides."]}, "run_times": {"this_property": ["The learned potential PET-OMat, first guess at the structure, which DFT may not use (16 atoms): 13 s on 4 vCPUs (AMD EPYC).", "The learned potential PET-OMat, screening and relaxations of candidate slabs, 3 runs (at most 112 atoms): from 62 s (1 face) to 4.2 min (13 faces) on 16 vCPUs, summing to 6.6 min.", "r²SCAN relaxation in a fixed cell, 7 runs (cell with vacuum): from 35 s (32 atoms, 25 k-points, 4 steps) to 3.3 min (32 atoms, 25 k-points, 11 steps) on 16 vCPUs (AMD EPYC), summing to 16 min.", "r²SCAN single point, 13 runs: from 31 s (32 atoms, 49 k-points, cell with vacuum) to 2.6 min (64 atoms, 28 k-points, cell with vacuum) on 16 vCPUs (AMD EPYC), summing to 17 min.", "Together these used 11 vCPU-hours.", "These runs were for 7 cuts of its faces together."]}}